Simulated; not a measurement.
{"formula": "NbO(AsO4)", "space_group": "P4/n", "property": "point defect", "of": {"defect": "interstitial H"}, "method": {"name": "r²SCAN supercell at one k-point, searched from several starting structures in PBEsol, corrected for its size, and set against HSE06's band edges", "program": "VASP 6.6.1, with our DFT code for the band edges and the permittivity, and pydefect 0.10.1 for the correction"}, "notes": ["Charges from +1 to −1 were calculated, in a supercell of 84 atoms whose images lie 10.1 Å apart. There, at one mean-value k-point, away from Γ, VASP relaxed eleven defect structures with PBEsol, and then, with r²SCAN, the best at each charge that the defect held. A relaxation stops, often at its first step in the second functional, once it is predicted to gain under 4 meV more in the first or 8 meV in the second, and that gain is counted. One that runs out of steps may have up to 50 meV left. The size correction (after Kumagai and Oba) uses a static permittivity of 7.8 to 16.2 by axis.", "Only its likeliest places were calculated, so a lower one may have been missed. Only the nearest neighbours are listed, so longer bonds may be left out. In such a compound of Nb, HSE06's gap may be too wide as well as too narrow, and the levels' depths err with it. The edges' error also passes into the formation energies of charged states, and of those with a shallow or localised carrier.", "The remaining notes are on the crystal's structure and ground state.", "In a wide-gap oxide of Ti, V, Nb, Ta, Mo or W, the gap in r²SCAN is typically 0 to 15% below the measured edge of absorption, by our tests."], "structure": {"origin_choice": 2, "cell": {"a": 6.569, "c": 4.083}, "sites": [["Nb", "2c", 0.25, 0.25, 0.2932], ["As", "2a", 0.25, 0.75, 0], ["O", "2c", 0.25, 0.25, 0.7257], ["O", "8g", 0.0464, 0.6974, 0.7675]], "relaxed_in": "r²SCAN", "starting_structure": "a calculated one, made by putting other elements into a structure from the Materials Project or the Crystallography Open Database and relaxing it with the learned potential PET-OMat"}, "values": {"host_band_gap_eV": 4.83, "stable_charges": [1, -1], "transition_levels": [{"charges": "+1/-1", "above_valence_band_eV": 3.79, "below_conduction_band_eV": 1.04}], "formation_energy_with_fermi_level_at_valence_band_top_eV": {"+1": -2.55, "-1": 5.03}, "formation_energy_with_fermi_level_in_mid_gap_eV": -0.14, "growth_for_these_energies": {"favours_the_defect": "most", "chemical_potentials_from_elements_at_0_K_eV": {"H": -0.84}, "in_equilibrium_with": ["solid Nb₉O₂₁(AsO₄) from the Materials Project", "solid As₂O₃ from the Materials Project", "solid H₂O from the Materials Project"]}}, "ground_state": {"method": "r²SCAN", "program": "our DFT code", "energy_above_hull_meV_per_atom": 0, "magnetic_order": "none"}, "notes_on_the_results": {"notes": ["Aligned by the mean electrostatic potential, HSE06's valence-band top lies 0.76 eV below r²SCAN's, and its conduction-band bottom 0.46 eV above r²SCAN's, whose gap is 3.61 eV with the supercell's settings. Unless it is said below, a deep level stays put while those edges move, so its depth changes by that edge's shift.", "The level (+1/−1) takes more than one electron at once (negative U), and there the charge 0 lies 0.28 eV higher with its electron self-trapped (and its self-interaction taken out).", "At a charge of +1, it has 1 O at 1.01 Å. At a charge of −1, it has 1 O at 1.01 Å, and one O atom has moved 0.9 Å towards it.", "From H₂ gas at 1000 K and 1 bar, whatever else that would form, H⁺ costs −2.68 eV with the Fermi level at the valence-band top.", "The following capture's numbers are only for information, and aren't settled, since one of its two states is never stable. At a charge of 0 the defect can capture a hole from the valence-band top, which frees 4.07 eV. The atoms then move, by 1.4 amu^½ Å in mass-weighted distance, and give 0.66 eV to phonons, so the emission peaks at 3.42 eV. Of that relaxation, 0.27 eV is the correction for the cell's size, mostly for the ions' polarisation beyond it. The motion and its forces are only those within the cell. By the forces that set off that motion, the phonons' mean energy is 102 meV, and so the Huang–Rhys factor is 6.4. That makes the band 0.61 eV wide at half its height in the cold, and 0.62 eV at 300 K. The two states' parabolas cross 4.4 eV up, which is the classical barrier to capture without light. Any error in HSE06's gap passes into these energies. This capture is at the level (+1/0), 4.07 eV above the valence-band top and 0.76 eV below the conduction-band bottom. That isn't among the levels above, since the state at a charge of 0 misses being stable by 0.28 eV where it comes nearest. In that state the electron traps itself. 71% of its orbital is on one Nb, with 10% on another Nb nearby. The first Nb's 6 bonds to O, of 1.97 to 2.04 Å, lengthen by between 0.02 and 0.08 Å.", "H is bonded at −1 as it is at +1, so it isn't a hydride there, and the two electrons are on the host.", "With the Fermi level at the valence-band top, the formation energy is 1.52 eV at a charge of 0. By these runs that charge is never stable.", "H₂ and O₂ are taken as no richer than at 1000 K and 1 bar, and all else is at 0 K. Steam and hydrogen's other gaseous compounds are counted only as solids at 0 K, so in a crystal that hydrogen reduces easily the true formation energy is higher. With the Fermi level less than 2.55 eV above the valence-band top its energy is below zero, so it would form until it had pushed the Fermi level back."], "on_the_method": {"known_error": "This sort of defect wasn't checked systematically, but donors' levels deeper than 0.1 eV were 0.4 eV from measured ones on average, and anion vacancies' 0.6 eV; formation energies were 0.5 eV off for Schottky and Frenkel pairs, nearly all in halides, and a like calculation of neutral oxygen vacancies was 0.8 eV off."}}, "run_times": {"this_property": ["Our DFT code, r²SCAN single point (14 atoms, 48 k-points): 6 s on 4 vCPUs (AMD EPYC).", "Our DFT code, HSE06 single point with band energies (14 atoms, 45 k-points, bands at 2 k-points): 24 s on 16 vCPUs (Intel Xeon).", "Our DFT code, r²SCAN single point with band energies (14 atoms, 128 k-points, bands at 4 k-points): 11 s on 4 vCPUs (Intel Xeon).", "Our DFT code, r²SCAN DFPT Γ-point phonons, permittivity and Born charges with their ground state (14 atoms, 48 k-points, further k-points of its own for the field's response): 87 s on 4 vCPUs (AMD EPYC).", "pydefect, finite-size charge corrections, 18 runs: 2 to 5 s each on 4 vCPUs, summing to 59 s.", "Its runs, timed or not, include those on the perfect crystal, and any on an element, but not those behind its hull of competing phases."]}}